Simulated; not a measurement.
{"formula": "Sc5Ir2Au2", "space_group": "Cmce", "property": "plasma frequency and Fermi velocity", "method": {"name": "r²SCAN", "program": "The DFT code and BoltzTraP2 26.3.1", "known_error": "In our tests on 28 metals, its plasma frequencies missed the measured ones by 13% in the median and were mostly too high, most of all in the magnets Fe and FeSn, at 1.7 and 2.6 times the measured."}, "notes": ["BoltzTraP2 interpolated the bands from 754 irreducible k-points. The sums over the Fermi surface are at 300 K, without spin–orbit coupling. The plasma frequency is Drude's, unscreened. All electrons are taken to have one mean free path λ, which isn't calculated. Correlations that make electrons heavier are left out."], "values": {"plasma_frequency_eV": 2.75, "rms_fermi_velocity_1e5_m_per_s": 2.96, "resistivity_times_mean_free_path_1e-16_ohm_m2": 20.6, "lowest_plasma_frequency_eV": 1.88, "highest_plasma_frequency_eV": 3.29, "resistivity_times_mean_free_path_along_best_axis_1e-16_ohm_m2": 15.3, "resistivity_times_mean_free_path_along_worst_axis_1e-16_ohm_m2": 38.0}, "structure": {"cell": {"a": 14.685, "b": 6.872, "c": 7.066}, "sites": [["Sc", "4a", 0, 0, 0], ["Sc", "16g", 0.1305, 0.176, 0.3246], ["Ir", "8f", 0, 0.1309, 0.6351], ["Au", "8d", 0.2122, 0, 0]], "relaxed_in": "r²SCAN", "starting_structure": "a calculated one from the Alexandria database"}, "ground_state": {"method": "r²SCAN", "program": "dft", "energy_above_hull_meV_per_atom": 68, "magnetic_order": "none"}, "notes_on_the_results": {"notes": ["The plasma frequency is 3.29 eV along c, 2.90 along b and 1.88 along a, with a root mean square of 2.75. On their own k-mesh, these sums have 0.66 states per eV and atom at the Fermi level.", "The resistivity times λ is 15.3 × 10⁻¹⁶ Ω m² along c, 18.5 along b and 38.0 along a, with a harmonic mean of 20.6."]}, "run_times": {"this_property": ["r²SCAN single point with band energies, 7 runs (18 atoms, 144 k-points): from 21 s (bands at 42 k-points) to 89 s (bands at 754 k-points) on 16 vCPUs (Intel Xeon), summing to 6.5 min.", "BoltzTraP2, band interpolation and Boltzmann transport, 4 runs (18 atoms): from 3 s (10 bands, 42 irreducible k-points) to 6 s (11 bands, 754 irreducible k-points) on 4 vCPUs (AMD EPYC), summing to 17 s.", "Together these used 1.8 vCPU-hours."]}}